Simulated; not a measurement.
{"formula": "Tl2MoCl6", "space_group": "I4/mmm", "property": "relaxed structure and formation energy", "method": {"name": "r²SCAN+U+rVV10 (U = 2.7 eV on Mo)", "program": "our DFT code", "known_error": "On oxides and halides with a U in our tests, it missed measured formation enthalpies by 0.03 eV per atom and volumes by 2% on average. Its competing phases and elements may have used any of our builds. Put on one zero, their energies agreed within 0.13 meV per atom in nine of ten, but about one magnetic run in fifty ended in another state."}, "notes": ["The values with spin–orbit coupling rest on a further run, with no atom moved and the spins started along c. All the others leave it out. In our tests on six compounds, our DFT code and VASP differed by 0.01 eV per atom on average in the coupling's effect on the formation energy.", "The hull is built from a list of measured and predicted phases of these elements, in the same method. Most of those were relaxed by a learned potential and then loosely by DFT, which in a few left the potential's cell as it was.", "The energies of the metals with a U, and of O₂, F₂ and Cl₂, each have a shift that is fitted to measured formation enthalpies.", "A label such as Cl1 counts that element's sites, in the structure's order.", "The formation energy is relative to hcp Tl, Mo's fitted energy and Cl₂'s fitted energy.", "Its gap is called direct or indirect in the zone of the magnetic cell, which is twice as large as the crystal's primitive cell and folds its bands.", "r²SCAN+U+rVV10 can choose the wrong magnetic order, or give one to a crystal that really has none.", "With a U, an order of the d orbitals can distort a crystal far more than it really does."], "caution": "Some of these results are doubtful; see the notes after them.", "structure": {"cell": {"a": 6.79, "c": 10.158}, "sites": [["Tl", "4d", 0, 0.5, 0.25], ["Mo", "2a", 0, 0, 0], ["Cl", "4e", 0, 0, 0.2392], ["Cl", "8h", 0.247, 0.247, 0]], "relaxed_in": "r²SCAN+U+rVV10 (U = 2.7 eV on Mo)", "before_relaxation": {"source": "a calculated one from the Materials Project", "space_group": "Fm-3m", "cell": {"a": 9.857}, "sites": [["Tl", "8c", 0.25, 0.25, 0.25], ["Mo", "4a", 0, 0, 0], ["Cl", "24e", 0.2416, 0, 0]]}}, "values": {"formation_energy_eV_per_atom": -1.195, "energy_above_hull_meV_per_atom": 0, "band_gap_eV": 0.93, "gap_is_direct": false, "least_direct_gap_eV": 1.32, "density_g_per_cm3": 5.09, "volume_Å3_per_atom": 26.02, "magnetic_order": "antiferromagnetic", "kind_of_order_is_decided_in_this_method": true, "net_moment_μB_per_formula_unit": 0.0, "formation_energy_with_spin_orbit_eV_per_atom": -1.151, "band_gap_with_spin_orbit_eV": 0.89, "dimensions_of_bonding": 3, "is_polar": false, "nearest_neighbours_Å": {"Mo–Cl": 2.37, "Tl–Cl": 3.4}, "neighbours": {"Tl": "12 Cl (4 at 3.40 and 8 at 3.49 Å) [TlCl₁₂ cuboctahedron]", "Mo": "6 Cl (4 at 2.37 and 2 at 2.43 Å) [MoCl₆ octahedron]", "Cl1": "1 Mo at 2.43 Å and 4 Tl at 3.40 Å", "Cl2": "1 Mo at 2.37 Å and 4 Tl at 3.49 Å"}, "lowest_mixture_of_other_formulas": [{"formula": "Tl3Mo2Cl9", "space_group": "R3m", "share_of_atoms": 0.518, "formation_energy_eV_per_atom": -1.269, "structure_is_from": "our own calculations"}, {"formula": "TlMoCl6", "space_group": "R3", "share_of_atoms": 0.296, "formation_energy_eV_per_atom": -1.094, "structure_is_from": "our own calculations"}, {"formula": "Tl2Cl3", "space_group": "Pnma", "share_of_atoms": 0.185, "formation_energy_eV_per_atom": -1.08, "structure_is_from": "the Materials Project"}], "energy_above_that_mixture_meV_per_atom": -13}, "notes_on_the_results": {"notes": ["A learned potential took the relaxation's first steps, and DFT finished it. Its relaxation looked for no distortion of lower symmetry, except any that an order of spins or orbitals brings. A separate calculation of its harmonic phonons, in the same method, gave an imaginary mode. That may mean that the crystal would distort at 0 K, but in a metal or a magnet it can also be only an error of that calculation. These values are for the structure as given.", "The crystal's relaxation began in space group Fm-3m with 9 atoms in the primitive cell, and didn't keep that symmetry.", "Through its 12 Cl, Tl shares faces with 6 Tl and 4 Mo, and corners with 12 Tl. Through its 6 Cl, Mo shares faces with 8 Tl.", "Another structure of this formula, one from the Materials Project in space group Fm-3m, lies 3 meV per atom above the crystal, which counts as a tie, and has nearly the same volume.", "Occupations of the d shells' natural orbitals, out of 1 for each spin, with U = 2.7 eV on Mo: Mo, majority 0.99 × 2, 0.46, 0.41, 0.30 and minority 0.39, 0.37, 0.20, 0.15 × 2.", "The electrons with a U may settle in several states, and this is the lowest that a search found in this cell. The orbitals with a U have less symmetry than the starting structure, and the atoms were free to follow.", "The gap in r²SCAN+U+rVV10 may be too narrow, but a U on Mo or W can also open a gap in a crystal that is really a metal."]}, "run_times": {"relaxation_and_ground_state": ["Our DFT code, r²SCAN+U+rVV10 single point, 2 runs (9 atoms, spin-polarised): 12 s (4×4×4 k-mesh) and 25 s (50 k-points) on 4 vCPUs (AMD EPYC).", "Our DFT code, r²SCAN+U+rVV10 search for the lowest filling of the orbitals, 3 runs (spin-polarised, light settings): from 18 s (18 atoms, 8 k-points) to 2.0 min (9 atoms, 16 k-points) on 4 vCPUs (AMD EPYC), summing to 3.2 min.", "Our DFT code, r²SCAN+U+rVV10 single point, 12 runs: from 7 s (9 atoms, 4×4×4 k-mesh, spin-polarised) to 20 s (9 atoms, 50 k-points, spin-polarised) on 4 vCPUs (AMD EPYC), summing to 2.5 min.", "Our DFT code, r²SCAN+U+rVV10 single point, 6 runs (spin-polarised): from 7 s (9 atoms, 128 k-points, light settings) to 13 s (9 atoms, 6×6×6 k-mesh) on 16 vCPUs, summing to 55 s.", "Our DFT code, r²SCAN+U+rVV10 relaxation, 6 runs (spin-polarised): from 7 s (9 atoms, 108 k-points, 2 steps) to 43 s (9 atoms, 108 k-points, 11 steps) on 16 vCPUs (AMD EPYC), summing to 1.8 min.", "Our DFT code, r²SCAN+U+rVV10 single point with band energies, 3 runs (18 atoms, spin-polarised): from 13 s (24 k-points, bands at 13 k-points) to 34 s (90 k-points, bands at 97 k-points) on 16 vCPUs, summing to 64 s.", "Our DFT code, r²SCAN+U+rVV10+SOC single point with band energies (18 atoms, 24 k-points, bands at 13 k-points): 2.0 min on 16 vCPUs (AMD EPYC).", "Together these used 2.0 vCPU-hours."]}}